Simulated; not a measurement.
{"formula": "PtAl", "space_group": "P2_13", "property": "relaxed structure and ground state", "method": {"name": "LAK", "program": "VASP 6.6.1", "in_general": "The crystal is relaxed with density functional theory in VASP, a plane-wave PAW code, using LAK, a meta-GGA functional, with spin. DFT starts from a learned potential's guess (PET-MAD or PET-OMat) where that lies near the starting structure, and from the starting structure too where the guess goes far. A few collinear magnetic orders are tried wherever a moment survives, and the relaxation keeps the starting symmetry unless such an order lowers it. All this is at 0 K, for perfectly ordered crystals, without zero-point energy, spin–orbit coupling, a Hubbard U or long-range dispersion forces. VASP gives the energies, forces and stresses, and our own optimiser moves the atoms and the cell, with the stress corrected for the finite cutoff."}, "structure": {"cell": {"a": 4.905}, "sites": [["Pt", "4a", 0.0943, 0.0943, 0.0943], ["Al", "4a", 0.4054, 0.4054, 0.4054]], "relaxed_in": "LAK", "starting_structure": "a calculated one from the Materials Project", "before_relaxation": {"space_group": "P2_13", "cell": {"a": 4.879}, "sites": [["Pt", "4a", 0.0949, 0.0949, 0.0949], ["Al", "4a", 0.406, 0.406, 0.406]]}}, "values": {"volume_Å3_per_atom": 14.75, "density_g_per_cm3": 12.5, "formation_energy_eV_per_atom": -1.072, "band_gap_eV": 0.0, "magnetic_order": "none"}, "notes_on_the_results": {"notes": ["Relaxed PtAl: space group P2_13, 8 atoms in the primitive cell, 14.75 Å³ per atom, 12.50 g/cm³", "Neighbours: Pt has 7 Al (6 at 2.62 and 1 at 2.64 Å) and 6 Pt at 3.03 Å. Al has 7 Pt (6 at 2.62 and 1 at 2.64 Å) and 6 Al at 3.03 Å.", "Formation energy: −1.072 eV per atom, from fcc Pt (space group Fm-3m, ferromagnetic in LAK, unlike the real metal) and fcc Al (space group Fm-3m).", "Magnetism: no moments. No lower state came from starting with parallel spins.", "Band gap (LAK): none, so it is a metal. Its electrons could fill whole bands, but these overlap the next by at least 1.19 eV. The density of states at the Fermi level, averaged over about 0.1 eV, is 0.15 per eV per atom."]}, "run_times": {"this_calculation": ["VASP, LAK single point, 4 runs (8 atoms): from 51 s (250 k-points, light settings) to 1.8 min (250 k-points, spin-polarised, light settings) on 4 vCPUs (AMD EPYC), summing to 5.2 min.", "The learned potential PET-OMat, finite-difference Hessian to precondition DFT's relaxation (8 atoms): 9 s on 4 vCPUs (AMD EPYC).", "VASP, LAK relaxation (8 atoms, 250 k-points, 3 steps): 3.4 min on 4 vCPUs (AMD EPYC).", "VASP, LAK single point with band energies (8 atoms, 432 k-points, bands at 69 k-points): 4.1 min on 4 vCPUs (AMD EPYC).", "Together these used 51 vCPU-minutes."]}}